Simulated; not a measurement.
{"formula": "TiGa", "space_group": "P4/mmm", "property": "electron–phonon coupling and superconductivity", "method": {"name": "Harmonic phonons and their coupling to the electrons by linear response in r²SCAN, without spin–orbit coupling, and then the isotropic Eliashberg equations, with an assumed μ* of 0.13, the conventional value (arXiv:cond-mat/9604124), which we take at the phonons' root mean square energy", "program": "dft", "known_error": "In our tests on 39 superconductors it gave 0.3 to 5.5 times the measured transition temperature, and typically 1.3 times, on 20 its λ was typically 1.5 times the value inferred from experiment, and a few metals that hardly superconduct, or don't, got transitions of up to 12 K."}, "notes": ["The mesh of phonons stands for a supercell 12 Å wide. The electrons' smearing of 0.4 eV, with which the phonons were calculated, can hide a weak charge-density wave. For the sums over the Fermi surface, the phonons and their coupling were interpolated onto a much denser mesh.", "The anisotropic transition temperature is from equations that let the gap vary over the Fermi surface, and follow the density of states away from the Fermi level.", "A transition temperature of zero means that none was found down to 0.1 K."], "caution": "Some of these results are doubtful; see the notes after them.", "structure": {"cell": {"a": 2.795, "c": 3.95}, "sites": [["Ti", "1a", 0, 0, 0], ["Ga", "1d", 0.5, 0.5, 0.5]], "relaxed_in": "r²SCAN", "starting_structure": "a calculated one from the Materials Project"}, "values": {"electron_phonon_coupling_lambda": 0.34, "lambda_by_the_element_that_moves": {"Ti": 0.19, "Ga": 0.15}, "three_lowest_branches_share_of_lambda_percent": 51, "most_strongly_coupled_share_of_the_zone_that_gives_half_of_lambda_percent": 35, "superconducting_temperature_K": 0.0, "superconducting_temperature_at_other_mu_star_K": {"0.10": 0.3, "0.16": 0}, "superconducting_temperature_anisotropic_K": 0.42, "sommerfeld_coefficient_with_phonon_enhancement_mJ_per_K2_per_mol_of_formula_units": 3.8, "states_of_both_spins_at_fermi_level_per_eV_per_atom": 0.61, "plasma_energy_eV": 5.1, "root_mean_square_fermi_speed_1e6_m_per_s": 0.5, "coupling_weighted_logarithmic_mean_phonon_energy_meV": 21, "coupling_weighted_root_mean_square_phonon_energy_meV": 24, "lambda_times_mean_square_phonon_energy_meV2": 200, "phonon_energy_below_which_half_of_lambda_lies_meV": 22, "highest_phonon_energy_meV": 41}, "ground_state": {"method": "r²SCAN", "program": "dft", "energy_above_hull_meV_per_atom": 0, "magnetic_order": "none"}, "notes_on_the_results": {"notes": ["With an eighth of the points on the mesh for the Fermi surface, λ comes out 3% lower. The full mesh's density of states is within 3% of the converged one. The phonons' own mesh wasn't refined. The phonons were calculated directly at none of the wavevectors that would double the primitive cell, so an instability there could be missed."]}, "run_times": {"this_property": ["r²SCAN single point (2 atoms, 256 k-points): 2 s on 4 vCPUs (AMD EPYC 9R45).", "r²SCAN relaxation, 2 runs (2 atoms, 4 steps): 6 s (2,916 k-points) and 13 s (6,760 k-points) on 4 vCPUs (AMD EPYC).", "r²SCAN DFPT electron–phonon coupling with its ground state, Boltzmann resistivity and Eliashberg equations (2 atoms, 2,025 k-points, 75-point q-mesh, 38,400-point fine k- and q-mesh): 24 min on 16 vCPUs (AMD EPYC).", "Together these used 6.4 vCPU-hours."]}}